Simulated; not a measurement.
{"formula": "BiScS3", "space_group": "P2_1/m", "property": "point defect", "of": {"defect": "Bi on Sc's site"}, "method": {"name": "r²SCAN+rVV10 supercell at one k-point, searched from several starting structures in PBEsol, corrected for its size, and set against HSE06's band edges", "program": "VASP 6.6.1, with our DFT code for the band edges and the permittivity, and pydefect 0.10.1 for the correction"}, "notes": ["Charges from +2 to 0 were calculated, in a supercell of 50 atoms whose images lie 10.0 Å apart. There, at one mean-value k-point, away from Γ, VASP relaxed ten defect structures with PBEsol, and then, with r²SCAN+rVV10, the best at each charge that the defect held. A relaxation stops, often at its first step in the second functional, once it is predicted to gain under 4 meV more in the first or 8 meV in the second, and that gain is counted. One that runs out of steps may have up to 50 meV left. The size correction (after Kumagai and Oba) uses a static permittivity of 13 to 47 by axis.", "The remaining notes are on the crystal's structure and ground state.", "Without spin–orbit coupling, the gap in r²SCAN+rVV10 of a compound of Pb, Bi or Po can be far wider than the real one, as it is in PbTe and Bi₂Te₃.", "With spin–orbit coupling a gap in r²SCAN+rVV10 is usually too narrow, so it needn't be nearer the real one than the gap without."], "caution": "Some of these results are doubtful; see the notes after them.", "values": {"host_band_gap_eV": 1.81, "stable_charges": [1, 0], "further_charges_may_be_stable": true, "transition_levels": [{"charges": "+1/0", "above_valence_band_eV": 0.02, "below_conduction_band_eV": 1.8}], "formation_energy_with_fermi_level_at_valence_band_top_eV": {"+1": 0.22, "0": 0.24}, "formation_energy_with_fermi_level_in_mid_gap_eV": 0.24, "growth_for_these_energies": {"favours_the_defect": "most", "chemical_potentials_from_elements_at_0_K_eV": {"Bi": 0.0, "Sc": -4.4}, "in_equilibrium_with": ["the phases into which the crystal would decompose, in its place", "solid Bi₂S₃ from the Materials Project", "solid Sc₂S₃ from the Materials Project"]}, "unpaired_electrons": {"+1": 1, "0": 0}}, "structure": {"cell": {"a": 6.365, "b": 3.831, "c": 10.6, "beta": 103.85}, "sites": [["Bi", "2e", 0.1316, 0.25, 0.1599], ["Sc", "2e", 0.2622, 0.25, 0.5174], ["S", "2e", 0.5184, 0.25, 0.3557], ["S", "2e", 0.7262, 0.25, 0.9698], ["S", "2e", 0.9536, 0.25, 0.6301]], "relaxed_in": "r²SCAN+rVV10", "starting_structure": "a calculated one from the Alexandria database"}, "ground_state": {"method": "r²SCAN+rVV10", "program": "our DFT code", "energy_above_hull_meV_per_atom": 50, "magnetic_order": "none"}, "notes_on_the_results": {"notes": ["Aligned by the mean electrostatic potential, HSE06's valence-band top lies 0.22 eV below r²SCAN+rVV10's, and its conduction-band bottom 0.24 eV above r²SCAN+rVV10's, whose gap is 1.35 eV with the supercell's settings. These values leave out spin–orbit coupling, which narrows the ground state's gap by 0.29 eV. Unless it is said below, a deep level stays put while those edges move, so its depth changes by that edge's shift.", "At a charge of +1, with one unpaired electron and 67% of the atoms' spin on six S and one Bi, it has 6 S at 2.64 to 2.80 Å, where Sc had 6 S at 2.53 to 2.64 Å. At a charge of 0, it has 6 S at 2.68 to 2.84 Å, where Sc had 6 S at 2.53 to 2.64 Å.", "These energies put the crystal 50 meV per atom above its competing phases of other formulas, so it is taken as level with them, which narrows the chemical potentials' range or fixes them.", "No run was made at a negative charge, since the search stops where PBEsol shows no level of the defect's own for more electrons, so such a state isn't ruled out.", "These numbers aren't settled, and are only for information. With the Fermi level at the valence-band top, the formation energy came out at 0.33 eV at a charge of +2.", "The level (+1/0) lies inside r²SCAN's own valence band, and would leave the gap if it moved with that edge to HSE06's. The level (+1/0) lies so near the valence-band top that the charge +1 may not be stable. Only the nearest neighbours are listed, so longer bonds may be left out."], "on_the_method": {"known_error": "This sort of defect wasn't checked systematically, but donors' levels deeper than 0.1 eV were 0.4 eV from measured ones on average, and anion vacancies' 0.6 eV; formation energies were 0.5 eV off for Schottky and Frenkel pairs, nearly all in halides, and a like calculation of neutral oxygen vacancies was 0.8 eV off."}}, "run_times": {"this_property": ["Our DFT code, r²SCAN single point, 2 runs (10 atoms): 9 s (36 k-points) and 20 s (150 k-points) on 4 vCPUs (AMD EPYC).", "Our DFT code, r²SCAN single point with band energies (10 atoms, 36 k-points, bands at 101 k-points): 8 s on 16 vCPUs (AMD EPYC).", "Our DFT code, r²SCAN single point with band energies, 2 runs (10 atoms, 36 k-points): 10 s (bands at 24 k-points) and 13 s (bands at 10 k-points) on 4 vCPUs (AMD EPYC).", "Our DFT code, HSE06 single point with band energies (10 atoms, 60 k-points, bands at 1 k-point): 2.0 min on 16 vCPUs (AMD EPYC).", "Our DFT code, r²SCAN single point with band energies (10 atoms, 80 k-points, bands at 4 k-points): 11 s on 4 vCPUs (AMD EPYC).", "Our DFT code, r²SCAN DFPT Γ-point phonons, permittivity and Born charges with their ground state (10 atoms, 60 k-points, further k-points of its own for the field's response): 32 s on 16 vCPUs (AMD EPYC).", "pydefect, finite-size charge corrections, 7 runs: 2 to 3 s each on 4 vCPUs (AMD EPYC), summing to 20 s.", "Its runs, timed or not, include those on the perfect crystal, and any on an element, but not those behind its hull of competing phases."]}}